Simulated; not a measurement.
{"formula": "Hg3SeS2", "space_group": "Cc", "property": "Seebeck coefficient against doping and temperature", "of": {"carriers": "electrons"}, "method": {"name": "Boltzmann equation at a constant relaxation time, on r²SCAN's bands with spin–orbit coupling and without rVV10", "program": "The DFT code and BoltzTraP2 26.3.1", "known_error": "In our tests on six undoped semimetals at 300 K, it had the wrong sign in four, and missed the measured coefficients by 9 to 177 μV/K. In later tests with the DFT code on ScAs and WSi₂, whose bands overlap by over 1 eV, it had the right signs, and missed their small coefficients by up to 7 μV/K. In our tests on 18 doped crystals with gaps under 1 eV in r²SCAN, it missed 76 measured coefficients by 24 μV/K in the median, and nine in ten by under 100."}, "notes": ["BoltzTraP2 interpolated the bands from 452 k-points that symmetry leaves distinct, and misses further points near the edges by about 3 meV.", "Each mass is that of one parabolic band with as many electrons and the same conductivity or Seebeck coefficient. Those are of the electrons alone, and count the undoped crystal's own among them.", "The values without an axis are for grains of all orientations side by side. In so low a symmetry the axes are the conductivity's principal ones, which are found anew at each doping and temperature.", "While one sign of carrier conducts, the coefficient depends on how the relaxation time changes with energy, and not on its length. The second set of values has scattering in proportion to the density of states, which in doped crystals missed measurements by more, nearly always falling short, and sometimes had the wrong sign. Among undoped semimetals it had the measured sign in CoSi, NbP, NbAs, TaAs and ScAs, but on r²SCAN's bands not in Fe₂VAl.", "Doping only moves the Fermi level in the static crystal's bands, which is crude at 10²¹ per cm³. Phonon drag and polarons are left out, and whether the crystal can be so doped or so heated isn't calculated."], "caution": "Some of these results are doubtful; see the notes after them.", "values": {"net_doping_per_cm3": [1e+18, 1e+19, 1e+20, 1e+21], "seebeck_coefficient_microvolt_per_K": {"300 K": [-56, -52, null, null], "600 K": [-42, -69, null, null], "900 K": [-34, -55, null, null]}, "seebeck_coefficient_with_scattering_by_density_of_states_microvolt_per_K": {"300 K": [-45, -11, null, null], "600 K": [-41, -26, null, null], "900 K": [-37, -31, null, null]}, "seebeck_coefficient_by_axis_microvolt_per_K": {"best conducting": {"300 K": [-51, -51, null, null], "600 K": [-39, -67, null, null], "900 K": [-31, -52, null, null]}, "second": {"300 K": [-58, -52, null, null], "600 K": [-43, -69, null, null], "900 K": [-34, -55, null, null]}, "third": {"300 K": [-61, -52, null, null], "600 K": [-46, -71, null, null], "900 K": [-38, -57, null, null]}}, "conductivity_over_relaxation_time_1e18_per_ohm_m_s": {"300 K": [0.98, 2.5, null, null], "600 K": [2.3, 3.0, null, null], "900 K": [4.0, 4.4, null, null]}, "conductivity_over_relaxation_time_by_axis_1e18_per_ohm_m_s": {"best conducting": {"300 K": [1.0, 2.6, null, null], "600 K": [2.4, 3.0, null, null], "900 K": [4.1, 4.5, null, null]}, "second": {"300 K": [0.97, 2.5, null, null], "600 K": [2.3, 3.0, null, null], "900 K": [4.1, 4.4, null, null]}, "third": {"300 K": [0.93, 2.5, null, null], "600 K": [2.3, 2.9, null, null], "900 K": [4.0, 4.3, null, null]}}, "undoped_seebeck_coefficient_microvolt_per_K": {"300 K": -45, "600 K": -38, "900 K": -32}, "undoped_seebeck_coefficient_with_scattering_by_density_of_states_microvolt_per_K": {"300 K": -51, "600 K": -42, "900 K": -38}, "undoped_seebeck_coefficient_by_axis_microvolt_per_K": {"best conducting": {"300 K": -38, "600 K": -34, "900 K": -29}, "second": {"300 K": -47, "600 K": -38, "900 K": -32}, "third": {"300 K": -51, "600 K": -41, "900 K": -35}}, "undoped_conductivity_over_relaxation_time_1e18_per_ohm_m_s": {"300 K": 0.9, "600 K": 2.3, "900 K": 4.0}, "undoped_conductivity_over_relaxation_time_by_axis_1e18_per_ohm_m_s": {"best conducting": {"300 K": 0.95, "600 K": 2.3, "900 K": 4.1}, "second": {"300 K": 0.9, "600 K": 2.3, "900 K": 4.0}, "third": {"300 K": 0.85, "600 K": 2.2, "900 K": 3.9}}, "undoped_carriers_of_each_sign_per_cm3": {"300 K": 2.4e+18, "600 K": 8.1e+18, "900 K": 1.8e+19}, "fermi_level_above_the_conduction_band_bottom_eV": {"300 K": [0.09, 0.2, null, null], "600 K": [0.16, 0.21, null, null], "900 K": [0.22, 0.25, null, null]}, "conductivity_mass_in_electron_masses": {"300 K": [0.085, 0.11, null, null], "600 K": [0.12, 0.13, null, null], "900 K": [0.15, 0.15, null, null]}, "seebeck_mass_in_electron_masses": {"300 K": [0.067, 0.082, null, null], "600 K": [0.085, 0.091, null, null], "900 K": [0.1, 0.11, null, null]}, "highest_power_factor_over_relaxation_time_1e10_W_per_m_K2_s": {"300 K": 0.69, "600 K": 2.3, "900 K": 4.7}, "doping_at_that_power_factor_per_cm3": {"300 K": 7e+18, "600 K": 4e+19, "900 K": 9e+19}, "seebeck_coefficient_at_that_power_factor_microvolt_per_K": {"300 K": -58, "600 K": -56, "900 K": -66}, "overlap_of_these_bands_eV": 0.01}, "structure": {"cell": {"a": 7.319, "b": 12.686, "c": 7.314, "beta": 109.46}, "sites": [["Hg", "4a", 0, 0.0821, 0], ["Hg", "4a", 0.0131, 0.2441, 0.5035], ["Hg", "4a", 0.0138, 0.4093, 0.0145], ["Se", "4a", 0.3844, 0.0843, 0.1299], ["S", "4a", 0.3835, 0.2535, 0.632], ["S", "4a", 0.3836, 0.4171, 0.1302]], "relaxed_in": "r²SCAN+rVV10", "starting_structure": "a calculated one from the Alexandria database"}, "ground_state": {"method": "r²SCAN+rVV10", "program": "dft", "energy_above_hull_meV_per_atom": 38, "magnetic_order": "none"}, "notes_on_the_results": {"notes": ["The undoped crystal's own electrons and holes change the coefficient by 10 μV/K or more up to 10¹⁸ per cm³ at 300 K, up to 10¹⁹ at 600 K and up to 10¹⁹ at 900 K, and the second set's often at heavier doping and lower temperature too. Those values hang on the overlap, and on giving electrons and holes the same relaxation time. r²SCAN can close a real gap.", "The bands have next to no gap or overlap, against a gap or overlap of under 0.05 eV without spin–orbit coupling. A narrow gap or an overlap can change much with the method, and these results with it.", "Within 0.3 eV of their bottom, the conduction bands have minima at Γ (one valley).", "If the real crystal has a gap, even HSE06 may leave it too narrow or closed, since the structure was relaxed without one, which can move the bonds that set it.", "The undoped values hang on the overlap, and the coefficient above all on the assumption that electrons and holes have the same relaxation time.", "A null Seebeck coefficient at one doping is where the Fermi level would lie over 0.5 eV beyond the overlap, which wasn't calculated.", "The highest power factor is sought among the dopings of 10¹⁷ to 10²¹ per cm³ that give the coefficient the carriers' own sign, and leave the Fermi level within 0.5 eV of the overlap. At 900 K it is still rising at one of those limits. At 300, 600 and 900 K its coefficient is under 100 μV/K in size, so the carriers' own conduction of heat would leave a poor thermoelectric.", "The remaining notes are on the crystal's structure and ground state.", "The ground state's bands, in r²SCAN+rVV10, touch or overlap only slightly, and that functional can close a real gap."]}, "run_times": {"this_property": ["r²SCAN single point, 2 runs (12 atoms): 14 s (36 k-points) and 5.3 min (288 k-points) on 4 vCPUs.", "r²SCAN single point with band energies (12 atoms, 135 k-points, bands at 241 k-points): 4 s on one H100 GPU.", "r²SCAN single point with band energies, 2 runs (12 atoms, 135 k-points): 28 s (bands at 10 k-points) and 63 s (bands at 5 k-points) on 4 vCPUs.", "r²SCAN+SOC single point with band energies, 5 runs (12 atoms, 192 k-points): from 1.7 min (bands at 39 k-points) to 2.7 min (bands at 150 k-points) on 16 vCPUs (AMD EPYC), summing to 11 min.", "BoltzTraP2, band interpolation and Boltzmann transport (12 atoms, 12 bands, 452 irreducible k-points): 26 s on 4 vCPUs (AMD EPYC).", "BoltzTraP2, band interpolation and search for valleys (12 atoms, 12 bands, 452 irreducible k-points): 20 s on 4 vCPUs (AMD EPYC).", "Together these used 3.4 vCPU-hours and 4 s of an H100."]}}